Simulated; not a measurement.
{"formula": "LiCaAlF6", "space_group": "P-31c", "property": "phonon spectrum", "method": {"name": "harmonic phonons by finite displacements in r²SCAN", "program": "The DFT code for the forces and phonopy 4.13 for the interpolation, with our own scripts for the force constants and sums", "known_error": "In our tests of r²SCAN on insulators without moments, the highest optical frequency at Γ, without any longitudinal shift, was typically 1.3% from the measured one (91 crystals) and the entropy at 298 K 1.2% (62), with nine in ten within about 6 and 4%, but one soft polar mode was 30% too low."}, "notes": ["The force constants are from frozen waves at 4 distinct wavevectors, on a superlattice that is at least 9 Å across.", "The LO–TO splitting is from Born charges and ε∞ found by perturbation theory with r²SCAN.", "The optical frequencies at Γ are without the shift of the longitudinal modes.", "On a superlattice under 10 Å across the displacements may be off by 5% or more, since it has few of the long waves on which they rest.", "The sums over the modes are given whether or not the crystal survives to each temperature, and leave out anharmonicity and thermal expansion.", "An instability between the calculated wavevectors could be missed, as could a weak one to a uniform strain.", "The Debye temperature is that of a Debye spectrum with the same mean frequency, and can lie far from the usual one, which rests on the sound waves.", "The dispersion's lines are in the reciprocal axes of the conventional cell, and run from Γ up to the wave that doubles the primitive cell. A point with * is interpolated, which is least sure for the lowest branches, and can make a real mode imaginary. At ζ = 0 the longitudinal modes have their shift for that direction. On a superlattice under 10 Å across, a low mode with * can be off by half or more, as one was in our test of HfVGe.", "The remaining notes are on the crystal's structure and ground state.", "The gap of a halide in r²SCAN is typically 25 to 35% too narrow, by our tests."], "structure": {"cell": {"a": 4.987, "c": 9.653}, "sites": [["Li", "2c", "1/3", "2/3", 0.25], ["Ca", "2b", 0, 0, 0], ["Al", "2d", "2/3", "1/3", 0.25], ["F", "12i", 0.0284, 0.3755, 0.6434]], "relaxed_in": "r²SCAN", "starting_structure": "a measured one from the Crystallography Open Database"}, "values": {"has_imaginary_modes": false, "highest_frequency_cm-1": 716, "optical_frequencies_at_gamma_cm-1": [102, 102, 125, 125, 130, 131, 165, 165, 188, 188, 195, 195, 237, 242, 247, 247, 272, 272, 274, 278, 280, 285, 297, 321, 321, 329, 329, 371, 377, 377, 380, 380, 399, 407, 410, 416, 416, 421, 421, 441, 441, 448, 448, 562, 575, 580, 580, 586, 586, 589, 711], "highest_longitudinal_frequency_at_gamma_cm-1": 716, "frequencies_at_zone_boundary_cm-1": {"M": [67, 78, 91, 102, 119, 120, 133, 142, 146, 158, 172, 197, 198, 199, 208, 220, 224, 238, 238, 259, 260, 272, 281, 291, 306, 307, 309, 313, 317, 328, 344, 351, 367, 373, 387, 396, 401, 401, 433, 433, 434, 444, 467, 471, 474, 479, 568, 582, 583, 590, 601, 603, 628, 675], "A": [68, 68, 68, 68, 95, 95, 143, 143, 143, 143, 177, 177, 195, 195, 195, 195, 260, 260, 260, 260, 268, 268, 277, 277, 325, 325, 325, 325, 328, 328, 378, 378, 378, 378, 392, 392, 410, 410, 418, 418, 418, 418, 445, 445, 445, 445, 569, 569, 583, 583, 583, 583, 714, 714], "L": [85, 85, 109, 109, 118, 118, 132, 132, 149, 149, 162, 162, 203, 203, 218, 218, 237, 237, 253, 253, 269, 269, 276, 276, 306, 306, 313, 313, 322, 322, 349, 349, 371, 371, 395, 395, 401, 401, 420, 420, 449, 449, 466, 466, 481, 481, 571, 571, 586, 586, 601, 601, 655, 655]}, "dispersion_cm-1": {"(ζ, 0, 0)": {"ζ = 0": [0, 0, 0, 102, 102, 125, 129, 130, 131, 165, 165, 188, 190, 195, 210, 237, 242, 247, 247, 272, 274, 278, 280, 285, 290, 297, 321, 329, 329, 329, 371, 377, 377, 380, 394, 399, 407, 410, 416, 421, 421, 441, 441, 448, 448, 476, 562, 575, 580, 586, 586, 589, 694, 711], "ζ = 1/4*": [49, 83, 90, 108, 115, 120, 127, 136, 141, 151, 153, 165, 195, 204, 207, 220, 242, 246, 252, 258, 263, 280, 281, 293, 294, 298, 320, 325, 326, 330, 353, 358, 372, 376, 395, 398, 398, 401, 417, 422, 432, 451, 457, 462, 467, 474, 568, 574, 580, 590, 595, 609, 658, 686], "ζ = 1/2": [67, 78, 91, 102, 119, 120, 133, 142, 146, 158, 172, 197, 198, 199, 208, 220, 224, 238, 238, 259, 260, 272, 281, 291, 306, 307, 309, 313, 317, 328, 344, 351, 367, 373, 387, 396, 401, 401, 433, 433, 434, 444, 467, 471, 474, 479, 568, 582, 583, 590, 601, 603, 628, 675]}, "(ζ, ζ, 0)": {"ζ = 0": [0, 0, 0, 102, 102, 125, 129, 130, 131, 165, 165, 188, 190, 195, 210, 237, 242, 247, 247, 272, 274, 278, 280, 285, 290, 297, 321, 329, 329, 329, 371, 377, 377, 380, 394, 399, 407, 410, 416, 421, 421, 441, 441, 448, 448, 476, 562, 575, 580, 586, 586, 589, 694, 711], "ζ = 1/3*": [96, 96, 111, 111, 122, 122, 126, 132, 139, 145, 145, 164, 202, 206, 206, 215, 240, 240, 264, 264, 269, 270, 270, 278, 307, 309, 314, 314, 329, 329, 336, 336, 375, 384, 393, 393, 401, 418, 418, 420, 432, 432, 460, 460, 479, 503, 565, 565, 585, 585, 620, 620, 621, 663], "ζ = 1/2": [67, 78, 91, 102, 119, 120, 133, 142, 146, 158, 172, 197, 198, 199, 208, 220, 224, 238, 238, 259, 260, 272, 281, 291, 306, 307, 309, 313, 317, 328, 344, 351, 367, 373, 387, 396, 401, 401, 433, 433, 434, 444, 467, 471, 474, 479, 568, 582, 583, 590, 601, 603, 628, 675]}, "(0, 0, ζ)": {"ζ = 0": [0, 0, 0, 102, 102, 125, 125, 130, 153, 165, 165, 188, 188, 195, 195, 237, 242, 247, 247, 272, 272, 274, 278, 280, 285, 321, 321, 329, 329, 370, 371, 377, 377, 380, 380, 399, 410, 410, 416, 416, 421, 421, 441, 441, 448, 448, 562, 575, 580, 580, 586, 586, 711, 716], "ζ = 1/4*": [36, 36, 52, 92, 92, 122, 131, 131, 157, 157, 159, 192, 192, 196, 196, 207, 251, 251, 259, 269, 269, 274, 275, 279, 301, 322, 322, 328, 328, 352, 377, 377, 380, 380, 384, 397, 410, 410, 417, 417, 420, 420, 443, 443, 447, 447, 564, 573, 581, 581, 585, 585, 712, 715], "ζ = 1/2": [68, 68, 68, 68, 95, 95, 143, 143, 143, 143, 177, 177, 195, 195, 195, 195, 260, 260, 260, 260, 268, 268, 277, 277, 325, 325, 325, 325, 328, 328, 378, 378, 378, 378, 392, 392, 410, 410, 418, 418, 418, 418, 445, 445, 445, 445, 569, 569, 583, 583, 583, 583, 714, 714]}}, "density_of_states": {"bin_width_cm-1": 40, "percent_of_modes": [0, 2, 8, 9, 6, 6, 11, 9, 8, 8, 9, 8, 1, 0, 8, 3, 2, 1]}, "mean_frequency_cm-1": 329, "mean_frequency_by_element_cm-1": {"Li": 378, "Ca": 226, "Al": 465, "F": 316}, "debye_temperature_of_the_mean_frequency_K": 632, "widest_gap_cm-1": 54, "branch_groups": [{"branches": 46, "range_cm-1": [0, 508], "kinetic_energy_percent": {"F": 69, "Ca": 13, "Li": 12}}, {"branches": 8, "range_cm-1": [562, 716], "kinetic_energy_percent": {"F": 51, "Al": 43}}], "zero_point_energy_meV_per_atom": 61.2, "vibrational_free_energy_meV_per_atom": {"50 K": 61, "100 K": 60, "200 K": 51, "298 K": 34, "600 K": -54, "1000 K": -227}, "vibrational_entropy_J_per_K_mol_atoms": {"50 K": 1.0, "100 K": 4.4, "200 K": 12.7, "298 K": 19.9, "600 K": 35.2, "1000 K": 47.5}, "isochoric_heat_capacity_J_per_K_mol_atoms": {"50 K": 2.6, "100 K": 7.9, "200 K": 16.0, "298 K": 19.8, "600 K": 23.4, "1000 K": 24.4}, "isochoric_specific_heat_at_298_K_J_per_g_K": 0.95, "mean_on_site_force_constant_N_per_m": {"Li": 63, "Ca": 146, "Al": 406, "F": 137}, "rms_displacement_along_one_axis_at_298_K_Å": {"Li": 0.117, "Ca": 0.087, "Al": 0.08, "F": 0.107}, "rms_displacement_along_one_axis_at_0_K_Å": {"Li": 0.085, "Ca": 0.048, "Al": 0.046, "F": 0.062}, "rms_displacement_by_axis_at_298_K_Å": {"Li": {"c": 0.135, "perpendicular to c": 0.108}, "Ca": {"c": 0.078, "perpendicular to c": 0.091}, "Al": {"c": 0.084, "perpendicular to c": 0.078}, "F": {"c": 0.111, "perpendicular to c": 0.105}}}, "measured": ["Measured on LiCaAlF6 (P-31c): heat capacity 176 J/(mol K), or 19.5 J/(K·mol of atoms) (single crystal, Cr-doped).", "Measured on LiCaAlF6 (P-31c): heat capacity 176 J/(mol K) (single crystal, Cr-doped)."], "ground_state": {"method": "r²SCAN", "program": "dft", "energy_above_hull_meV_per_atom": 0, "magnetic_order": "none"}, "notes_on_the_results": {"notes": ["The zone's boundary is listed only where a wave doubles the cell. The softest mode there has 53% of its kinetic energy on F and 36% on Ca, and moves the atoms mostly perpendicular to c."]}, "run_times": {"this_property": ["r²SCAN single point (18 atoms, 96 k-points): 11 s on 4 vCPUs (AMD EPYC).", "r²SCAN single point, 47 runs: from 8 s (18 atoms, 96 k-points) to 30 s (36 atoms, 48 k-points) on 16 vCPUs, summing to 12 min.", "r²SCAN DFPT permittivity and Born charges with their ground state (18 atoms, 48 k-points, further k-points of its own for the field's response): 12 s on 16 vCPUs (AMD EPYC).", "phonopy, phonon spectrum and thermal properties from given force constants (18 atoms): 6 s on 4 vCPUs (AMD EPYC).", "phonopy, phonon density of states from given force constants (18 atoms): 3 s on 4 vCPUs (AMD EPYC).", "phonopy, phonon dispersion from given force constants (18 atoms): 2 s on 4 vCPUs (AMD EPYC).", "Together these used 3.3 vCPU-hours."]}}